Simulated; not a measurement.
{"formula": "PtF3", "space_group": "R-3", "property": "band gap and magnetic moments under pressure", "method": {"name": "r²SCAN, from cells of slightly less and more volume with the shape and atoms relaxed, at 0 K", "program": "dft", "known_error": "In our tests of r²SCAN on nine mostly stiff crystals without moments, the gap's dE/d ln V was on average 1.0 eV from the measured one and its dE/dP 7 meV per GPa, though a soft crystal's error per GPa can be many times that, and those tests say nothing of a magnet's slopes."}, "notes": ["The slopes leave out spin–orbit coupling, which can change them.", "The remaining notes are on the crystal's structure and ground state.", "With spin–orbit coupling a gap in r²SCAN is usually too narrow, so it needn't be nearer the real one than the gap without.", "The magnetic orders were compared without spin–orbit coupling, which is strong on Pt, and can change which is lowest.", "r²SCAN can choose the wrong magnetic order, or give one to a crystal that really has none."], "caution": "Some of these results are doubtful; see the notes after them.", "structure": {"cell": {"a": 5.057, "c": 14.492}, "sites": [["Pt", "3a", 0, 0, 0], ["Pt", "3b", 0, 0, 0.5], ["F", "18f", 0.0237, 0.347, 0.2458]], "relaxed_in": "r²SCAN", "starting_structure": "a calculated one from the Open Quantum Materials Database"}, "values": {"gap_slope_with_pressure_meV_per_GPa": 7.2, "gap_slope_with_log_volume_eV": -0.3, "least_direct_gap_slope_with_log_volume_eV": 0.51, "log_moment_slope_with_log_volume": 0.0, "hydrostatic_bulk_modulus_GPa": 41.8}, "ground_state": {"method": "r²SCAN", "program": "dft", "energy_above_hull_meV_per_atom": 26, "band_gap_eV": 1.22, "band_gap_with_spin_orbit_eV": 1.0, "magnetic_order": "ferromagnetic"}, "notes_on_the_results": {"notes": ["With 2% less and more volume (steps of 0.02 in ln V), and the shape and atoms relaxed, in the same magnetic order, the pressure changes by +0.91 and −0.76 GPa, which is a bulk modulus of 41.8 GPa. Each 1% of volume changes a by 0.47% and c by 0.05%.", "The r²SCAN gap changes by +4 meV when squeezed and by −8 meV when stretched, so dE/d ln V is −0.30 eV and dE/dP is 7.2 meV per GPa. The two sides differ, so that slope is rough.", "The least direct gap changes by −11 meV when squeezed and by +9 meV when stretched, so its dE/d ln V is 0.51 eV and its dE/dP is −12.1 meV per GPa.", "The integral of the spin density's size, which is 0.26 μB per atom, changes by 0.00% when squeezed and by −0.01% when stretched, so d ln m/d ln V is 0.00. The net moment doesn't change.", "A slope of under 1 eV in the volume is within the method's error, so even its sign is unsure.", "The remaining notes are on the crystal's structure and ground state.", "Without a U, the gap in r²SCAN of a compound with moments on an open d shell can be several times too narrow."]}, "run_times": {"this_property": ["r²SCAN relaxation in a fixed cell, 7 runs (8 atoms, 432 k-points, spin-polarised): from 10 s to 19 s (both of those: 4 steps) on 16 vCPUs, summing to 96 s.", "r²SCAN single point with band energies, 3 runs (8 atoms, 432 k-points, spin-polarised): from 6 s to 14 s (both of those: bands at 52 k-points) on 16 vCPUs, summing to 30 s.", "Together these used 34 vCPU-minutes."]}}